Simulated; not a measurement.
{"formula": "Sn4GeTe4Se", "space_group": "R3m", "property": "effective masses", "method": {"name": "r²SCAN+rVV10 without spin–orbit coupling or phonons, as the bare bands' conductivity masses, averaged over each edge's carriers at 300 K", "program": "The DFT code and BoltzTraP2 26.3.1", "known_error": "In our tests against HSE06 with spin–orbit coupling, r²SCAN's mean masses were 8% off for the electrons of 12 semiconductors and 13% off for the holes of nine, which were mostly too light."}, "notes": ["A carrier's mass is the harmonic mean over directions.", "The distance to the next band is the least at one k-point, among the states within 0.1 eV of the edge.", "Spin–orbit coupling on its heavy atoms can change the masses markedly.", "Coordinates of k are in the reciprocal axes of the conventional cell.", "The remaining notes are on the crystal's structure and ground state.", "The ground state's two gaps alone don't show whether spin–orbit coupling has inverted the bands.", "With spin–orbit coupling a gap in r²SCAN+rVV10 is usually too narrow, unless the bands are inverted, so it needn't be nearer the real one than the gap without."], "caution": "Some of these results are doubtful; see the notes after them.", "values": {"electron_mass_mₑ": 0.21, "electron_masses_by_direction_mₑ": {"in the ab plane": 0.26, "along c": 0.15}, "electron_density_of_states_mass_mₑ": 0.75, "effective_density_of_conduction_states_at_300_K_per_cm3": 1.6e+19, "conduction_bottom_at": "near k = (0.48, 0, 0.33)", "distance_to_the_next_conduction_band_eV": 0.26, "hole_mass_mₑ": 0.34, "hole_masses_by_direction_mₑ": {"in the ab plane": 0.26, "along c": 1.1}, "hole_density_of_states_mass_mₑ": 0.58, "effective_density_of_valence_states_at_300_K_per_cm3": 1.1e+19, "valence_top_at": "zone-boundary point k = (0, 0, 1.5)", "distance_to_the_next_valence_band_eV": 0.4}, "structure": {"cell": {"a": 4.357, "c": 54.724}, "sites": [["Sn", "3a", 0, 0, 0], ["Sn", "3a", 0, 0, 0.1933], ["Sn", "3a", 0, 0, 0.4033], ["Sn", "3a", 0, 0, 0.5966], ["Ge", "3a", 0, 0, 0.8021], ["Te", "3a", 0, 0, 0.1089], ["Te", "3a", 0, 0, 0.3023], ["Te", "3a", 0, 0, 0.7056], ["Te", "3a", 0, 0, 0.899], ["Se", "3a", 0, 0, 0.501]], "relaxed_in": "r²SCAN+rVV10", "starting_structure": "a calculated one from the Materials Project"}, "ground_state": {"method": "r²SCAN+rVV10", "program": "dft", "energy_above_hull_meV_per_atom": 28, "magnetic_order": "none"}, "notes_on_the_results": {"notes": ["Spin–orbit coupling may invert these bands, which would make these masses false.", "The remaining notes are on the crystal's structure and ground state.", "In r²SCAN+rVV10, a gap as narrow as this crystal's is often half the real one, or less."]}, "run_times": {"this_property": ["r²SCAN+rVV10 single point with band energies, 2 runs (10 atoms, 100 k-points): 16 s (bands at 1 k-point) and 24 s (bands at 28 k-points) on 4 vCPUs (AMD EPYC).", "r²SCAN+rVV10 single point with band energies, 5 runs (10 atoms, 100 k-points): from 25 s (bands at 161 k-points) to 64 s (bands at 320 k-points) on 16 vCPUs (AMD EPYC), summing to 3.7 min.", "BoltzTraP2, band interpolation and Boltzmann transport (10 atoms, 4 bands, 661 irreducible k-points): 12 s on 4 vCPUs (Intel Xeon).", "Together these used 62 vCPU-minutes."]}}